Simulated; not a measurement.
{"formula": "HfZr4Fe5", "space_group": "P4/mmm", "property": "magnetocrystalline anisotropy and orbital moments", "method": {"name": "r²SCAN with spin–orbit coupling, in the projected form, by second variation, summed by tetrahedra", "program": "dft", "known_error": "On 20 ferromagnetic metals in our tests, given their measured structures and orders, it had the measured easy direction for 16 and the anisotropy constant within a factor of two for 10, but another order can reverse its sign. r²SCAN has no unique form for spins that can tilt. On 60 random magnets with small cells, in the DFT code but with smearing, older PAW data and coarser k-meshes, the spin–orbit part in its multicollinear form, which we trust less, differed from the projected form's by a median of 21%, and had the other sign for 6. In the projected form, second variation came within 10% of self-consistent runs for 56 of the 58 of those that had both."}, "notes": ["With so heavy an element, second variation can be a third off a self-consistent result.", "The anisotropy is for 0 K, and includes the dipolar energy. We haven't tested the orbital moments against measurements.", "The remaining notes are on the crystal's structure and ground state.", "r²SCAN puts the magnetic metals Cr, Fe and Co too low in energy beside many of their compounds, so one that has been made can seem unstable, most of all where that element is among its competing phases.", "r²SCAN can give a metal moments that are too large, or that the real one lacks, and can choose the wrong order."], "structure": {"cell": {"a": 3.19, "c": 15.711}, "sites": [["Hf", "1a", 0, 0, 0], ["Zr", "2g", 0, 0, 0.1987], ["Zr", "2g", 0, 0, 0.3996], ["Fe", "1d", 0.5, 0.5, 0.5], ["Fe", "2h", 0.5, 0.5, 0.0984], ["Fe", "2h", 0.5, 0.5, 0.2992]], "relaxed_in": "r²SCAN", "starting_structure": "a calculated one from the Alexandria database"}, "values": {"anisotropy_constant_MJ_per_m3": 1.05, "anisotropy_energy_meV_per_magnetic_atom": 0.21, "easy_axis": "c", "direction_is_clear_of_the_k_point_error": true, "orbital_moments_μB": {"spins along c": {"Zr1": -0.004, "Fe1": 0.023, "Fe2": 0.021, "Fe3": 0.021}, "spins along a": {"Zr1": -0.001, "Fe1": 0.023, "Fe2": 0.019, "Fe3": 0.021}}}, "ground_state": {"method": "r²SCAN", "program": "dft", "energy_above_hull_meV_per_atom": 118, "magnetic_order": "antiferromagnetic"}, "notes_on_the_results": {"notes": ["In the calculated order, spins are opposed in all of the Fe2–Fe2 pairs at 3.09 Å and in all of the Fe2–Fe3 pairs at 3.15 Å. An element's sites are numbered as they come in the structure. The real crystal's pattern can be another.", "Spin–orbit coupling is added to the collinear state by second variation. In r²SCAN the spin moments within atomic spheres are Fe1 ±1.46, Fe2 ±1.34, Fe3 ±1.44 μB.", "The easy axis is c. Spins at right angles to it, along a, cost 0.209 meV per magnetic atom more, so K = 1.05 MJ/m³, to within about 0.04 from the k-points and how they are summed.", "In meV per magnetic atom, the energy along a less that along c is made of +0.205 from spin–orbit coupling in second variation with smearing, +0.017 from removing the smearing and −0.014 from the dipolar fields between the atoms (without a sample's shape). Half the change in each element's spin–orbit energy is Hf +0.159, Zr +0.044, Fe −0.002. That splits what two elements cause together equally between them, and would add up to the first part if second order were exact.", "Orbital moments are means over a site's atoms, projected on orthogonalised (Löwdin) atomic orbitals, in second variation, and positive where parallel to the atom's spin.", "The dipolar part is summed over the spin density of the run without spin–orbit coupling. It leaves out each atom's field on itself, taking an atom to be all the points that lie nearest to it. With touching spheres as the atoms, it would be −0.012 meV per magnetic atom, in place of −0.014.", "In its projected form, r²SCAN sees the spin density only along the direction that is being tested, so a tilt of the spins away from that direction has no exchange field.", "The finest k-mesh has 4,374 points. The directions' energies are summed on it by tetrahedra, which have no smearing but converge more slowly with the k-mesh. The density, the spin and orbital moments and the elements' shares have a Gaussian smearing of 0.1 eV. The PAW data and the cutoff, of 561 eV, are the defaults of the DFT code."]}, "run_times": {"this_property": ["r²SCAN single point (20 atoms, 162 k-points, spin-polarised): 69 s on 8 vCPUs (Intel Xeon).", "NumPy and SciPy, dipolar sum over the spin density: 10 s on 8 vCPUs (Intel Xeon).", "r²SCAN single point with force-theorem magnetic anisotropy, continued from the converged state, 3 runs (20 atoms, 162 k-points, spin-polarised): from 2.9 min to 19 min (4,374-point k-mesh for the non-self-consistent bands) on 8 vCPUs (Intel Xeon), summing to 31 min.", "Together these used 4.2 vCPU-hours."]}}